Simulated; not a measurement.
{"formula": "MgV2O5", "space_group": "Cmcm", "property": "relaxed structure and formation energy", "method": {"name": "r²SCAN+U (U = 1 eV on V)", "program": "dft", "known_error": "On oxides and halides with a U in our tests, it missed measured formation enthalpies by 0.03 eV per atom and volumes by 1% on average. Its competing phases and elements may have used one too. Put on one zero, their energies agreed within 0.13 meV per atom in nine of ten, but about one magnetic run in fifty ended in another state."}, "notes": ["A learned potential took the relaxation's first steps, and DFT finished it. No distortion of lower symmetry was looked for, except any that an order of spins or orbitals brings, so the crystal may be unstable against one.", "The hull is built from a list of measured and predicted phases of these elements, in the same method. Most of those were relaxed by a learned potential and then loosely by DFT, which in a few left the potential's cell as it was.", "The energies of the metals with a U, and of O₂, F₂ and Cl₂, each have a shift that is fitted to measured formation enthalpies.", "A label such as O1 counts that element's sites, in the structure's order.", "The formation energy is relative to hcp Mg, V's fitted energy and O₂'s fitted energy.", "Its gap is called direct or indirect in the zone of the magnetic cell, which is twice as large as the crystal's primitive cell and folds its bands.", "In our tests on six oxides and oxyhalides of Ti or V with one d electron, the gap in r²SCAN with a U was 0.1 to 0.7 eV too narrow in three, but about 0.8 too wide in the three whose measured gaps are only 0.1 to 0.2 eV.", "r²SCAN+U can choose the wrong magnetic order, or give one to a crystal that really has none.", "A U can give moments to a compound with one d electron that really has none, as it does the metal SrVO₃, and VO₂, whose ions really pair."], "caution": "Some of these results are doubtful; see the notes after them.", "values": {"formation_energy_eV_per_atom": -2.631, "energy_above_hull_meV_per_atom": 20, "band_gap_eV": 2.25, "gap_is_direct": false, "least_direct_gap_eV": 2.29, "density_g_per_cm3": 3.39, "volume_Å3_per_atom": 12.63, "magnetic_order": "antiferromagnetic", "kind_of_order_is_decided_in_this_method": true, "net_moment_μB_per_formula_unit": 0.0, "dimensions_of_bonding": 3, "is_polar": false, "nearest_neighbours_Å": {"V–O": 1.62, "Mg–O": 2.03}, "neighbours": {"Mg": "6 O (2 at 2.03, 2 at 2.04 and 2 at 2.27 Å)", "V": "5 O (1 at 1.62, 3 at 1.96 and 1 at 1.97 Å) [VO₅ square pyramid]", "O1": "2 V at 1.97 Å and 2 Mg at 2.03 Å", "O2": "1 V at 1.62 Å and 1 Mg at 2.04 Å", "O3": "3 V at 1.96 Å and 1 Mg at 2.27 Å"}, "shortest_distances_of_other_pairs_Å": {"V–V": 2.99, "Mg–V": 3.13, "Mg–Mg": 3.67}, "lowest_mixture_of_other_formulas": [{"formula": "Mg3V2O8", "space_group": "Cmce", "share_of_atoms": 0.542, "formation_energy_eV_per_atom": -2.774, "structure_is_from": "the Materials Project"}, {"formula": "V5O9", "space_group": "P-1", "share_of_atoms": 0.292, "formation_energy_eV_per_atom": -2.498}, {"formula": "V3O5", "space_group": "P-1", "share_of_atoms": 0.167, "formation_energy_eV_per_atom": -2.519, "structure_is_from": "the Materials Project"}], "energy_above_that_mixture_meV_per_atom": 20}, "structure": {"cell": {"a": 3.673, "b": 9.99, "c": 11.019}, "sites": [["Mg", "4c", 0, 0.1114, 0.25], ["V", "8f", 0, 0.1998, 0.5971], ["O", "4c", 0, 0.6982, 0.25], ["O", "8f", 0, 0.0408, 0.6273], ["O", "8f", 0, 0.2363, 0.078]], "relaxed_in": "r²SCAN+U (U = 1 eV on V)", "before_relaxation": {"source": "a calculated one from the Materials Project", "space_group": "Cmcm", "cell": {"a": 3.725, "b": 10.195, "c": 11.21}, "sites": [["Mg", "4c", 0, 0.1086, 0.25], ["V", "8f", 0, 0.201, 0.5979], ["O", "4c", 0, 0.696, 0.25], ["O", "8f", 0, 0.0411, 0.6279], ["O", "8f", 0, 0.2356, 0.0774]]}}, "measured": ["Measurements find no magnetic order, down to 2.5 K, by muon spin rotation (quoted by Johnston et al., arXiv:cond-mat/0001147, 2000)."], "notes_on_the_results": {"notes": ["Through its 6 O, Mg shares edges with 4 V, and corners with 2 Mg (Mg–O–Mg 129°) and 4 V. Through its 5 O, V shares edges with 2 Mg and 2 V, and corners with 2 Mg and 3 V (V–O–V 118 to 140°).", "Learned potentials relaxed some other structures of this formula and put them higher, and DFT didn't calculate them. The nearest is in space group Pmmn, and is estimated to lie about 60 meV per atom higher.", "The relaxed crystal is itself among the listed phases, one from the Materials Project, and the Materials Project or the COD lists a sample in its space group.", "Occupations of the d shells' natural orbitals, out of 1 for each spin, with U = 1 eV on V: V, majority 0.99, 0.35, 0.29, 0.28, 0.25 and minority 0.30, 0.24 × 2, 0.23, 0.09.", "The electrons with a U may settle in several states, and this is the lowest that a search found in this cell."]}, "run_times": {"relaxation_and_ground_state": ["r²SCAN+U single point, 16 runs: from 5 s (16 atoms, 48 k-points, light settings) to 21 s (16 atoms, 192 k-points, spin-polarised) on 4 vCPUs, summing to 3.2 min.", "r²SCAN+U single point, 5 runs (32 atoms, spin-polarised): from 8 s (24 k-points, light settings) to 27 s (96 k-points) on 16 vCPUs (AMD EPYC), summing to 59 s.", "r²SCAN+U search for the lowest filling of the orbitals, 2 runs (spin-polarised, light settings): 20 s (16 atoms, 12 k-points) and 23 s (32 atoms, 8 k-points) on 4 vCPUs (Intel Xeon).", "r²SCAN+U relaxation (16 atoms, 48 k-points, spin-polarised, 7 steps): 44 s on 4 vCPUs (Intel Xeon Platinum 8488C).", "r²SCAN+U relaxation (32 atoms, 24 k-points, spin-polarised, 5 steps): 14 s on 16 vCPUs (AMD EPYC).", "r²SCAN+U single point with band energies (32 atoms, 96 k-points, bands at 78 k-points, spin-polarised): 79 s on 16 vCPUs (AMD EPYC).", "r²SCAN+U single point with band energies (32 atoms, 96 k-points, bands at 36 k-points, spin-polarised): 4 s on one H100 GPU.", "r²SCAN+U single point with band energies (32 atoms, 96 k-points, bands at 20 k-points, spin-polarised): 72 s on 4 vCPUs (Intel Xeon 6975P-C).", "Together these used 64 vCPU-minutes and 4 s of an H100."]}}